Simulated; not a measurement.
{"formula": "C15H12N2OS", "space_group": "P-1", "property": "Bader charges", "method": {"name": "r²SCAN+rVV10, with Bader's analysis of the density", "program": "our DFT code", "known_error": "In our tests on over 100 crystals, our DFT code's and VASP's mean charges of an element differed by 0.01 e in the median, and by about 0.3 e at most, in perchlorates, where our DFT code's match a calculation with all the electrons."}, "notes": ["Sites are numbered by element in the order of the structure's list, and are given only where an element's atoms differ by 0.05 e or more.", "A Bader charge is not an oxidation state: in a salt it's usually smaller, and in an alloy it also counts how the atoms share the space.", "Our own script averages the atoms' charges, and gives any maximum of the density on a bond between two like atoms of a non-metal or metalloid to those atoms.", "The remaining notes are on the crystal's structure and ground state.", "In a crystal of molecules, the gap in r²SCAN+rVV10 was typically 35 to 45% narrower than by G₀W₀ in our tests."], "structure": {"cell": {"a": 6.382, "b": 9.5, "c": 10.118, "alpha": 85.35, "beta": 87.76, "gamma": 78.94}, "sites": [["C", "2i", 0.06, 0.3266, 0.0744], ["C", "2i", 0.1074, 0.2438, 0.9662], ["C", "2i", 0.0796, 0.16, 0.556], ["C", "2i", 0.0763, 0.9674, 0.725], ["C", "2i", 0.1422, 0.9837, 0.2519], ["C", "2i", 0.1388, 0.7923, 0.4204], ["C", "2i", 0.1523, 0.599, 0.5925], ["C", "2i", 0.1749, 0.4294, 0.2766], ["C", "2i", 0.1898, 0.2372, 0.4539], ["C", "2i", 0.1869, 0.0382, 0.6291], ["C", "2i", 0.2231, 0.3453, 0.1556], ["C", "2i", 0.2509, 0.864, 0.3242], ["C", "2i", 0.3178, 0.1802, 0.9375], ["C", "2i", 0.4337, 0.2842, 0.1242], ["C", "2i", 0.4815, 0.2021, 0.0156], ["H", "2i", 0.0191, 0.7712, 0.0968], ["H", "2i", 0.0715, 0.5331, 0.2531], ["H", "2i", 0.1035, 0.6222, 0.9038], ["H", "2i", 0.1582, 0.8729, 0.7821], ["H", "2i", 0.2277, 0.0412, 0.1777], ["H", "2i", 0.3231, 0.4453, 0.3178], ["H", "2i", 0.3526, 0.1138, 0.8544], ["H", "2i", 0.355, -0.0007, 0.6078], ["H", "2i", 0.4012, 0.6382, 0.4749], ["H", "2i", 0.4207, 0.826, 0.3095], ["H", "2i", 0.3543, 0.8467, 0.007], ["H", "2i", 0.4415, 0.6991, 0.8124], ["O", "2i", 0.3807, 0.2067, 0.4276], ["N", "2i", 0.0622, 0.3542, 0.3822], ["N", "2i", 0.2425, 0.6738, 0.4948], ["S", "2i", 0.3005, 0.4567, 0.6758]], "relaxed_in": "r²SCAN+rVV10", "starting_structure": "a measured one from the Crystallography Open Database"}, "values": {"mean_charges_e": {"C": 0.17, "H": 0.1, "O": -1.22, "N": -1.29, "S": 0.0}, "charges_of_unlike_sites_e": {"C1": -0.05, "C2": -0.04, "C3": 0.01, "C4": -0.03, "C5": -0.03, "C6": 0.42, "C7": 0.73, "C8": 0.3, "C9": 1.42, "C10": -0.02, "C11": -0.01, "C12": 0.0, "C13": -0.04, "C14": -0.03, "C15": -0.05, "H1": 0.05, "H2": 0.09, "H3": 0.06, "H4": 0.06, "H5": 0.08, "H6": 0.09, "H7": 0.04, "H8": 0.12, "H9": 0.49, "H10": 0.08, "H11": 0.04, "H12": 0.05, "N1": -1.24, "N2": -1.34}, "mean_basin_volumes_Å3": {"C": 10.1, "H": 6.0, "O": 16.8, "N": 11.7, "S": 29.4}}, "ground_state": {"method": "r²SCAN+rVV10", "program": "our DFT code", "energy_above_hull_meV_per_atom": 175, "magnetic_order": "none"}, "notes_on_the_results": {"notes": ["The basins leave out 3% of the cell, where the density is under 0.001 electrons per bohr³.", "The remaining notes are on the crystal's structure and ground state.", "Its volume ends 6% smaller than in the measured structure from which it began. The calculation leaves out thermal and zero-point expansion."]}, "run_times": {"this_property": ["Our DFT code, r²SCAN+rVV10 single point with Bader charges (62 atoms, 72 k-points): 66 s on 16 vCPUs (Intel Xeon)."]}}